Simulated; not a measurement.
{"material": "amorphous Sc₂O₃ on InGaAs₂", "family": "amorphous insulators on silicon, germanium and other cubic channels", "design": {"channel": "InGaAs2", "host": "Sc", "guest": null, "share": 0.5, "nitrogen": 0}, "what": "one periodic stack of amorphous Sc₂O₃ and InGaAs₂(001), with two interfaces", "formula": "Ga24In24Sc58As40O99", "method": "A stack is periodic, with two abrupt interfaces on InGaAs₂(001), and has no native oxide, interlayer, hydrogen or fixed charge. Both of the channel's faces end in Ga and In. The insulator has just enough extra anions to take the electrons of the faces' cut bonds. The channel is an unstrained, ordered cell of eight atoms, and not a random alloy. The insulator was melted and quenched between the faces by the learned potential PET-MAD, with every mass set to 25 u, under restraints that keep the channel whole, its back bonds free of anions, the anions apart and the film unpolarised. Then r²SCAN relaxed it for up to about eight steps at one k-point, with the channel's inner planes held, and lined up the two sides by the potentials at their atoms. The insulator's edges are medians over 6 cells of the glass alone, which PET-MAD quenched and r²SCAN relaxed. They are from PBE0 with 1/ε∞ of exact exchange, in one snapshot of PET-MAD's zero-point and 300 K vibrations. The channel's edges are HSE06's at r²SCAN's lattice, with the valence edge raised as spin–orbit coupling raises r²SCAN's. The code is our DFT code, but for the channel's lattice and spin–orbit shift and the glass's ε∞, which are VASP's.", "check_against_measurements": {"summary": "This method failed its check, against internal photoemission from one group on 12 channels and photoemission from seven groups on silicon. Between channels, a change in the insulator's conduction edge over the channel's valence edge was 0.68 eV off (root mean square), where 0.5 was allowed and predicting no change gives 0.70. A change of insulator was 0.69 eV off for electrons, against 0.64, and 0.87 for holes, against 0.92. Without silica, both were about twice as far off as predicting no change. Against internal photoemission, the conduction edges of insulators other than silica lay 0.5 eV too low on silicon, on average, and 0.5 eV too high on germanium. Barriers for holes were 0.7 eV too high on average, and Al₂O₃'s and HfO₂'s on silicon 0.9 to 2.3 eV too high. Nine of the alloy channels weren't compared, SiGe among them. The channel's gap, which the barrier for electrons subtracts, is unchecked, as are the density, the permittivity and the bonds.", "properties": {}}, "caveats": ["The potential feels no long-range field, and it sets where the ions near the interface end up, and so the interface's dipole. Melting eight pairs again in r²SCAN moved their mean barriers by up to 0.7 eV, and the standard errors leave that out.", "A stack has a gap if r²SCAN gives it over 0.3 eV at its one k-point. The others are averaged in, and the mean is unsound if they are the majority.", "By our own rule, a cell is partly crystallised if its cations' strongest Bragg peak is over half a perfect crystal's. Glassy ones have 0.15 to 0.4 of it, and some lie between.", "The hybrid's gaps of these glasses can miss those of real films by about 2 eV either way. Silica's is 9.9 eV against a measured 8.9 (Afanas'ev and Stesmans, 2000)."], "this_stack": {"electron_barrier_ev": 2.631, "hole_barrier_ev": 2.625, "r2scan_gap_at_one_k_point_ev": 1.555}, "mean_of_all_stacks": {"electron_barrier_ev": 2.674, "hole_barrier_ev": 2.582, "percent_with_a_gap": 100.0}, "partly_crystallised": false, "strongest_bragg_peak_of_the_cations": 0.278, "mean_atom_of_the_channel_faces": {"bonds_to_insulator_anions": 2.25, "bonds_to_insulator_cations": 0.25, "bonds_along_the_face": 0.0, "share_with_under_four_bonds": 0.0}, "largest_force_left_ev_angstrom": 0.044, "quench_ps": 13.8, "structure_from_learned_potential": {"lattice_angstrom": [[11.782, 0.0, 0.0], [0.0, 11.782, 0.0], [0.0, 0.0, 32.996]], "sites_fractional": [["Ga", 0.984, 0.9965, 0.4447], ["In", 0.2758, 0.2827, 0.4479], ["Ga", 0.9657, 0.5179, 0.4518], ["In", 0.2843, 0.7731, 0.4572], ["Ga", 0.4977, 0.9986, 0.4399], ["In", 0.7952, 0.2869, 0.4461], ["Ga", 0.5047, 0.5014, 0.4389], ["In", 0.7467, 0.8068, 0.4568], ["As", 0.1055, 0.3856, 0.4091], ["As", 0.3816, 0.1348, 0.4021], ["As", 0.1158, 0.8659, 0.4066], ["As", 0.3849, 0.6374, 0.4016], ["As", 0.6249, 0.3697, 0.4014], ["As", 0.8939, 0.1364, 0.3991], ["As", 0.6163, 0.8772, 0.3984], ["As", 0.8727, 0.651, 0.405], ["Ga", 0.0092, 0.2598, 0.3565], ["In", 0.2439, 0.9973, 0.3596], ["Ga", 0.0024, 0.7501, 0.3583], ["In", 0.2474, 0.5033, 0.3597], ["Ga", 0.503, 0.2508, 0.3565], ["In", 0.7549, 0.0065, 0.3566], ["Ga", 0.5002, 0.7495, 0.3553], ["In", 0.757, 0.5088, 0.3585], ["As", 0.1151, 0.125, 0.3124], ["As", 0.385, 0.375, 0.3124], ["As", 0.1151, 0.625, 0.3124], ["As", 0.385, 0.875, 0.3124], ["As", 0.6151, 0.125, 0.3124], ["As", 0.885, 0.375, 0.3124], ["As", 0.6151, 0.625, 0.3124], ["As", 0.885, 0.875, 0.3124], ["Ga", 0.0, 0.0, 0.2678], ["In", 0.25, 0.25, 0.2678], ["Ga", 0.0, 0.5, 0.2678], ["In", 0.25, 0.75, 0.2678], ["Ga", 0.5, 0.0, 0.2678], ["In", 0.75, 0.25, 0.2678], ["Ga", 0.5, 0.5, 0.2678], ["In", 0.75, 0.75, 0.2678], ["As", 0.1151, 0.375, 0.2232], ["As", 0.385, 0.125, 0.2232], ["As", 0.1151, 0.875, 0.2232], ["As", 0.385, 0.625, 0.2232], ["As", 0.6151, 0.375, 0.2232], ["As", 0.885, 0.125, 0.2232], ["As", 0.6151, 0.875, 0.2232], ["As", 0.885, 0.625, 0.2232], ["Ga", 0.0, 0.25, 0.1785], ["In", 0.25, 0.0, 0.1785], ["Ga", 0.0, 0.75, 0.1785], ["In", 0.25, 0.5, 0.1785], ["Ga", 0.5, 0.25, 0.1785], ["In", 0.75, 0.0, 0.1785], ["Ga", 0.5, 0.75, 0.1785], ["In", 0.75, 0.5, 0.1785], ["As", 0.1151, 0.125, 0.1339], ["As", 0.385, 0.375, 0.1339], ["As", 0.1151, 0.625, 0.1339], ["As", 0.385, 0.875, 0.1339], ["As", 0.6151, 0.125, 0.1339], ["As", 0.885, 0.375, 0.1339], ["As", 0.6151, 0.625, 0.1339], ["As", 0.885, 0.875, 0.1339], ["Ga", 0.002, 0.9997, 0.0892], ["In", 0.248, 0.2488, 0.0872], ["Ga", 0.9987, 0.5055, 0.0875], ["In", 0.2495, 0.753, 0.0877], ["Ga", 0.4917, 0.0084, 0.088], ["In", 0.7489, 0.2538, 0.0903], ["Ga", 0.4992, 0.5056, 0.09], ["In", 0.7479, 0.7533, 0.0859], ["As", 0.1106, 0.3752, 0.0419], ["As", 0.3775, 0.1276, 0.0384], ["As", 0.1346, 0.9001, 0.043], ["As", 0.3854, 0.624, 0.0431], ["As", 0.623, 0.3887, 0.0464], ["As", 0.8895, 0.1326, 0.0456], ["As", 0.6098, 0.8928, 0.0413], ["As", 0.8916, 0.6345, 0.039], ["Ga", 0.9792, 0.2663, 0.9951], ["In", 0.2619, 0.0055, 0.9789], ["Ga", 0.0214, 0.7737, 0.0026], ["In", 0.2627, 0.4737, 0.9969], ["Ga", 0.5012, 0.269, 0.0031], ["In", 0.7169, 0.0632, 0.0041], ["Ga", 0.4735, 0.7832, 0.0004], ["In", 0.7791, 0.4769, 0.9968], ["Sc", 0.8159, 0.951, 0.7505], ["O", 0.1141, 0.4653, 0.6204], ["O", 0.9351, 0.9094, 0.6375], ["Sc", 0.2856, 0.199, 0.5618], ["O", 0.8477, 0.9531, 0.4705], ["O", 0.3967, 0.6287, 0.8066], ["O", 0.585, 0.0495, 0.4841], ["Sc", 0.262, 0.6961, 0.5542], ["Sc", 0.1604, 0.1507, 0.7858], ["O", 0.8769, 0.3567, 0.9719], ["O", 0.6674, 0.651, 0.5558], ["Sc", 0.0005, 0.5319, 0.6599], ["O", 0.471, 0.5454, 0.5591], ["Sc", 0.5184, 0.6828, 0.5224], ["O", 0.6792, 0.5388, 0.9475], ["Sc", 0.7016, 0.6947, 0.9253], ["O", 0.7807, 0.991, 0.5631], ["Sc", 0.0067, 0.7876, 0.9163], ["Sc", 0.5063, 0.5148, 0.6811], ["O", 0.7141, 0.4322, 0.5562], ["Sc", 0.2508, 0.6762, 0.8355], ["Sc", 0.5901, 0.864, 0.7848], ["O", 0.5062, 0.9327, 0.8318], ["Sc", 0.5037, 0.6974, 0.6152], ["Sc", 0.821, 0.2984, 0.5533], ["Sc", 0.4899, 0.9484, 0.5238], ["O", 0.5836, 0.4975, 0.828], ["Sc", 0.253, 0.3571, 0.8274], ["O", 0.554, 0.2122, 0.8795], ["O", 0.5694, 0.2488, 0.6186], ["O", 0.2056, 0.8474, 0.5987], ["O", 0.5501, 0.7186, 0.9564], ["O", 0.2644, 0.7455, 0.7089], ["Sc", 0.3671, 0.9487, 0.6012], ["O", 0.0477, 0.1224, 0.6466], ["O", 0.7027, 0.052, 0.6522], ["Sc", 0.5536, 0.4076, 0.5894], ["O", 0.6203, 0.7338, 0.8749], ["Sc", 0.938, 0.0388, 0.5953], ["O", 0.6026, 0.1779, 0.9743], ["O", 0.1836, 0.388, 0.9403], ["Sc", 0.1562, 0.2417, 0.9146], ["Sc", 0.6529, 0.112, 0.5967], ["O", 0.0601, 0.7077, 0.6557], ["O", 0.9083, 0.5023, 0.6065], ["O", 0.4006, 0.9052, 0.4711], ["O", 0.0193, 0.5725, 0.5005], ["Sc", 0.0504, 0.2068, 0.5133], ["Sc", 0.6455, 0.896, 0.6611], ["O", 0.8395, 0.6336, 0.6734], ["Sc", 0.2518, 0.6026, 0.7398], ["O", 0.0353, 0.174, 0.9518], ["Sc", 0.2992, 0.4661, 0.9074], ["O", 0.0015, 0.3404, 0.5518], ["Sc", 0.5006, 0.6267, 0.8566], ["O", 0.8704, 0.2014, 0.4994], ["O", 0.2784, 0.2566, 0.6943], ["O", 0.3128, 0.0263, 0.5467], ["Sc", 0.1515, 0.946, 0.8682], ["O", 0.2054, 0.3303, 0.7697], ["O", 0.171, 0.9702, 0.798], ["Sc", 0.6865, 0.6639, 0.7133], ["Sc", 0.2596, 0.7541, 0.9321], ["O", 0.6488, 0.9966, 0.7539], ["Sc", 0.6368, 0.1028, 0.9172], ["O", 0.1716, 0.8035, 0.5076], ["Sc", 0.8029, 0.8756, 0.8629], ["O", 0.9652, 0.9469, 0.8837], ["Sc", 0.7374, 0.552, 0.5116], ["Sc", 0.2404, 0.7411, 0.6478], ["Sc", 0.7485, 0.0675, 0.5091], ["O", 0.3739, 0.7423, 0.8812], ["O", 0.2177, 0.2573, 0.5076], ["O", 0.2756, 0.1449, 0.9369], ["O", 0.5939, 0.5739, 0.4789], ["O", 0.131, 0.5156, 0.7093], ["O", 0.3943, 0.3363, 0.5623], ["O", 0.3062, 0.0148, 0.862], ["O", 0.1472, 0.2212, 0.8444], ["O", 0.1604, 0.929, 0.9297], ["O", 0.0848, 0.1175, 0.5626], ["Sc", 0.2027, 0.1059, 0.674], ["O", 0.3965, 0.8284, 0.6441], ["Sc", 0.5225, 0.543, 0.7735], ["O", 0.6896, 0.1935, 0.5445], ["O", 0.2326, 0.9677, 0.707], ["O", 0.0817, 0.0544, 0.4835], ["O", 0.8191, 0.1088, 0.7232], ["O", 0.3211, 0.6242, 0.6173], ["O", 0.8758, 0.2016, 0.6008], ["Sc", 0.3606, 0.987, 0.8034], ["O", 0.777, 0.8803, 0.8044], ["O", 0.8384, 0.4402, 0.4745], ["O", 0.1022, 0.707, 0.9584], ["Sc", 0.3916, 0.1352, 0.893], ["O", 0.8718, 0.7251, 0.5837], ["O", 0.6107, 0.6992, 0.7669], ["O", 0.2254, 0.5091, 0.5517], ["O", 0.4204, 0.4059, 0.6425], ["O", 0.3407, 0.312, 0.8793], ["O", 0.9406, 0.871, 0.9667], ["O", 0.0785, 0.1736, 0.7298], ["O", 0.3211, 0.5926, 0.9492], ["Sc", 0.1389, 0.3459, 0.7135], ["O", 0.9941, 0.3386, 0.6756], ["Sc", 0.9983, 0.7372, 0.5182], ["O", 0.6194, 0.8333, 0.5111], ["O", 0.6065, 0.5364, 0.6275], ["Sc", 0.3809, 0.2834, 0.7485], ["Sc", 0.7719, 0.5993, 0.6106], ["Sc", 0.3888, 0.8876, 0.7038], ["Sc", 0.3625, 0.4665, 0.5212], ["Sc", 0.1477, 0.8573, 0.7491], ["O", 0.4213, 0.8803, 0.7622], ["O", 0.6237, 0.5068, 0.7231], ["Sc", 0.2813, 0.444, 0.6071], ["O", 0.8506, 0.7399, 0.8991], ["O", 0.8273, 0.7158, 0.5029], ["O", 0.4272, 0.3931, 0.9765], ["O", 0.5462, 0.6911, 0.6794], ["O", 0.1455, 0.7737, 0.8743], ["Sc", 0.5131, 0.8788, 0.8875], ["O", 0.5089, 0.2299, 0.7102], ["Sc", 0.6348, 0.1059, 0.7084], ["O", 0.3953, 0.4097, 0.4646], ["O", 0.6504, 0.7947, 0.6132], ["O", 0.7927, 0.0743, 0.9459], ["O", 0.2279, 0.5119, 0.8544], ["Sc", 0.5055, 0.5417, 0.9562], ["O", 0.4735, 0.4985, 0.8978], ["O", 0.6787, 0.9472, 0.8916], ["O", 0.4185, 0.3568, 0.8027], ["O", 0.3509, 0.8468, 0.9725], ["O", 0.4264, 0.7931, 0.5613], ["Sc", 0.1502, 0.9669, 0.5322], ["O", 0.3335, 0.0946, 0.6332], ["O", 0.4867, 0.02, 0.921], ["Sc", 0.0239, 0.7979, 0.6025], ["O", 0.0871, 0.6751, 0.5657], ["Sc", 0.7413, 0.8113, 0.5588], ["O", 0.525, 0.0068, 0.5806], ["Sc", 0.041, 0.284, 0.6129], ["Sc", 0.945, 0.1759, 0.6923], ["Sc", 0.5083, 0.3623, 0.8557], ["O", 0.0027, 0.9017, 0.5535], ["Sc", 0.4311, 0.2368, 0.6545], ["O", 0.3518, 0.6486, 0.5017], ["Sc", 0.9482, 0.0246, 0.9407], ["O", 0.9833, 0.8707, 0.733], ["Sc", 0.0492, 0.5063, 0.5625], ["O", 0.2123, 0.2782, 0.6075], ["O", 0.5208, 0.9831, 0.6881], ["Sc", 0.9203, 0.7953, 0.6828], ["O", 0.7587, 0.8362, 0.7051], ["O", 0.3915, 0.4997, 0.7298], ["O", 0.3296, 0.1395, 0.7785], ["O", 0.1764, 0.7084, 0.7821]]}, "structure_after_r2scan": {"lattice_angstrom": [[11.782, 0.0, 0.0], [0.0, 11.782, 0.0], [0.0, 0.0, 32.996]], "sites_fractional": [["Ga", 0.9748, 0.9765, 0.4457], ["In", 0.2661, 0.2691, 0.4474], ["Ga", 0.9619, 0.4976, 0.4505], ["In", 0.2817, 0.7551, 0.4579], ["Ga", 0.4922, 0.9837, 0.4422], ["In", 0.7903, 0.2685, 0.4478], ["Ga", 0.4985, 0.4842, 0.4396], ["In", 0.7425, 0.7843, 0.4603], ["As", 0.1022, 0.3761, 0.4074], ["As", 0.3809, 0.1246, 0.4031], ["As", 0.1123, 0.8536, 0.4072], ["As", 0.3859, 0.6277, 0.4021], ["As", 0.6226, 0.3573, 0.4022], ["As", 0.893, 0.1257, 0.4002], ["As", 0.6149, 0.8657, 0.4009], ["As", 0.8713, 0.6414, 0.4062], ["Ga", 0.004, 0.2526, 0.3564], ["In", 0.2397, 0.9917, 0.3606], ["Ga", 0.9977, 0.7451, 0.3582], ["In", 0.2446, 0.4994, 0.3597], ["Ga", 0.4983, 0.2451, 0.3569], ["In", 0.7489, 0.9995, 0.358], ["Ga", 0.4978, 0.7464, 0.3559], ["In", 0.751, 0.5023, 0.3596], ["As", 0.1151, 0.125, 0.3124], ["As", 0.385, 0.375, 0.3124], ["As", 0.1151, 0.625, 0.3124], ["As", 0.385, 0.875, 0.3124], ["As", 0.6151, 0.125, 0.3124], ["As", 0.885, 0.375, 0.3124], ["As", 0.6151, 0.625, 0.3124], ["As", 0.885, 0.875, 0.3124], ["Ga", 0.0, 0.0, 0.2678], ["In", 0.25, 0.25, 0.2678], ["Ga", 0.0, 0.5, 0.2678], ["In", 0.25, 0.75, 0.2678], ["Ga", 0.5, 0.0, 0.2678], ["In", 0.75, 0.25, 0.2678], ["Ga", 0.5, 0.5, 0.2678], ["In", 0.75, 0.75, 0.2678], ["As", 0.1151, 0.375, 0.2232], ["As", 0.385, 0.125, 0.2232], ["As", 0.1151, 0.875, 0.2232], ["As", 0.385, 0.625, 0.2232], ["As", 0.6151, 0.375, 0.2232], ["As", 0.885, 0.125, 0.2232], ["As", 0.6151, 0.875, 0.2232], ["As", 0.885, 0.625, 0.2232], ["Ga", 0.0, 0.25, 0.1785], ["In", 0.25, 0.0, 0.1785], ["Ga", 0.0, 0.75, 0.1785], ["In", 0.25, 0.5, 0.1785], ["Ga", 0.5, 0.25, 0.1785], ["In", 0.75, 0.0, 0.1785], ["Ga", 0.5, 0.75, 0.1785], ["In", 0.75, 0.5, 0.1785], ["As", 0.1151, 0.125, 0.1339], ["As", 0.385, 0.375, 0.1339], ["As", 0.1151, 0.625, 0.1339], ["As", 0.385, 0.875, 0.1339], ["As", 0.6151, 0.125, 0.1339], ["As", 0.885, 0.375, 0.1339], ["As", 0.6151, 0.625, 0.1339], ["As", 0.885, 0.875, 0.1339], ["Ga", 0.0024, 0.9984, 0.0895], ["In", 0.2509, 0.2451, 0.0871], ["Ga", 0.0006, 0.5013, 0.0879], ["In", 0.2522, 0.7496, 0.0876], ["Ga", 0.4927, 0.0056, 0.0871], ["In", 0.7498, 0.252, 0.0905], ["Ga", 0.5013, 0.5025, 0.0892], ["In", 0.7473, 0.7518, 0.0857], ["As", 0.1069, 0.3663, 0.0425], ["As", 0.3742, 0.1178, 0.0381], ["As", 0.1296, 0.8927, 0.0432], ["As", 0.3844, 0.6176, 0.0421], ["As", 0.6203, 0.3796, 0.0455], ["As", 0.8884, 0.1283, 0.0465], ["As", 0.6072, 0.8849, 0.0397], ["As", 0.8905, 0.6272, 0.0407], ["Ga", 0.9757, 0.2565, 0.9946], ["In", 0.2476, 0.9887, 0.9797], ["Ga", 0.0175, 0.7622, 0.0033], ["In", 0.264, 0.4572, 0.9983], ["Ga", 0.501, 0.2543, 0.0021], ["In", 0.7209, 0.0533, 0.0039], ["Ga", 0.4674, 0.7764, 0.9978], ["In", 0.7792, 0.4703, 0.9984], ["Sc", 0.8071, 0.9153, 0.7494], ["O", 0.1069, 0.4271, 0.6205], ["O", 0.9385, 0.885, 0.6404], ["Sc", 0.2912, 0.1787, 0.5561], ["O", 0.8386, 0.9343, 0.4717], ["O", 0.3896, 0.5927, 0.8073], ["O", 0.5751, 0.0282, 0.4883], ["Sc", 0.2513, 0.6736, 0.5551], ["Sc", 0.1532, 0.1214, 0.7886], ["O", 0.8762, 0.3515, 0.9723], ["O", 0.6654, 0.6218, 0.558], ["Sc", 0.9904, 0.4963, 0.6609], ["O", 0.4618, 0.5287, 0.5637], ["Sc", 0.514, 0.6599, 0.5251], ["O", 0.6785, 0.5437, 0.9521], ["Sc", 0.6997, 0.6965, 0.9255], ["O", 0.7701, 0.9638, 0.566], ["Sc", 0.0025, 0.7659, 0.9168], ["Sc", 0.4945, 0.4849, 0.6817], ["O", 0.7069, 0.4046, 0.5589], ["Sc", 0.2508, 0.6454, 0.8383], ["Sc", 0.5844, 0.8295, 0.7875], ["O", 0.5045, 0.9039, 0.8347], ["Sc", 0.485, 0.6662, 0.616], ["Sc", 0.8142, 0.2697, 0.5586], ["Sc", 0.4779, 0.9215, 0.5261], ["O", 0.5817, 0.4623, 0.8273], ["Sc", 0.2522, 0.3273, 0.8299], ["O", 0.556, 0.1779, 0.8795], ["O", 0.5543, 0.2178, 0.6203], ["O", 0.1933, 0.8144, 0.5988], ["O", 0.5357, 0.7157, 0.9515], ["O", 0.25, 0.7126, 0.7112], ["Sc", 0.3525, 0.9209, 0.6041], ["O", 0.0471, 0.0962, 0.6497], ["O", 0.6844, 0.0112, 0.6538], ["Sc", 0.5439, 0.3765, 0.5908], ["O", 0.6192, 0.7032, 0.8731], ["Sc", 0.9247, 0.0087, 0.5977], ["O", 0.6002, 0.1597, 0.9735], ["O", 0.1887, 0.3612, 0.9429], ["Sc", 0.1568, 0.2156, 0.917], ["Sc", 0.638, 0.0791, 0.5995], ["O", 0.0491, 0.6711, 0.6554], ["O", 0.9034, 0.4759, 0.6052], ["O", 0.3928, 0.8895, 0.4719], ["O", 0.0216, 0.5445, 0.4988], ["Sc", 0.0375, 0.1782, 0.5146], ["Sc", 0.6246, 0.8537, 0.6635], ["O", 0.8318, 0.5899, 0.6773], ["Sc", 0.2419, 0.5712, 0.7429], ["O", 0.0316, 0.1596, 0.9536], ["Sc", 0.3077, 0.4331, 0.9101], ["O", 0.9941, 0.309, 0.5539], ["Sc", 0.5034, 0.5941, 0.8555], ["O", 0.8582, 0.1803, 0.5018], ["O", 0.2664, 0.2292, 0.6964], ["O", 0.2978, 0.0018, 0.5491], ["Sc", 0.1426, 0.9267, 0.8684], ["O", 0.1979, 0.2983, 0.7729], ["O", 0.16, 0.9421, 0.8018], ["Sc", 0.6806, 0.6276, 0.7151], ["Sc", 0.2601, 0.723, 0.9326], ["O", 0.6409, 0.9597, 0.7546], ["Sc", 0.6362, 0.07, 0.9186], ["O", 0.1672, 0.7794, 0.5083], ["Sc", 0.8015, 0.8479, 0.8628], ["O", 0.9556, 0.9204, 0.882], ["Sc", 0.7318, 0.5248, 0.5136], ["Sc", 0.2256, 0.7098, 0.6498], ["Sc", 0.7388, 0.0444, 0.5118], ["O", 0.3748, 0.7095, 0.8808], ["O", 0.2052, 0.2301, 0.5061], ["O", 0.2808, 0.1238, 0.9395], ["O", 0.5844, 0.5469, 0.4827], ["O", 0.1213, 0.4852, 0.712], ["O", 0.3962, 0.3159, 0.5585], ["O", 0.303, 0.9828, 0.865], ["O", 0.1479, 0.19, 0.8479], ["O", 0.128, 0.942, 0.9302], ["O", 0.061, 0.0864, 0.5646], ["Sc", 0.1922, 0.0722, 0.6811], ["O", 0.3798, 0.797, 0.6468], ["Sc", 0.5132, 0.5068, 0.7737], ["O", 0.6828, 0.1668, 0.5492], ["O", 0.2203, 0.9339, 0.7142], ["O", 0.0705, 0.026, 0.4863], ["O", 0.8107, 0.0728, 0.7223], ["O", 0.3075, 0.5942, 0.6196], ["O", 0.8695, 0.1737, 0.6065], ["Sc", 0.3556, 0.9544, 0.8063], ["O", 0.7686, 0.8499, 0.8047], ["O", 0.8341, 0.4234, 0.4739], ["O", 0.1039, 0.6966, 0.9605], ["Sc", 0.3921, 0.1041, 0.8946], ["O", 0.8457, 0.7061, 0.5998], ["O", 0.6034, 0.6631, 0.7687], ["O", 0.2198, 0.4858, 0.5521], ["O", 0.4089, 0.3755, 0.6429], ["O", 0.3452, 0.2818, 0.8806], ["O", 0.9307, 0.8489, 0.9664], ["O", 0.0685, 0.1437, 0.7326], ["O", 0.3207, 0.5697, 0.9489], ["Sc", 0.128, 0.3165, 0.7168], ["O", 0.9869, 0.3105, 0.6775], ["Sc", 0.0006, 0.7102, 0.5143], ["O", 0.6115, 0.8072, 0.5136], ["O", 0.5965, 0.5034, 0.6296], ["Sc", 0.372, 0.2495, 0.7499], ["Sc", 0.7605, 0.5609, 0.6125], ["Sc", 0.3739, 0.8524, 0.7077], ["Sc", 0.3603, 0.4531, 0.5212], ["Sc", 0.1336, 0.8234, 0.7528], ["O", 0.4115, 0.8434, 0.7662], ["O", 0.6122, 0.4722, 0.7232], ["Sc", 0.2735, 0.4163, 0.6068], ["O", 0.8515, 0.7134, 0.8975], ["O", 0.8246, 0.6906, 0.5074], ["O", 0.427, 0.3804, 0.976], ["O", 0.5404, 0.6623, 0.6803], ["O", 0.1501, 0.7553, 0.8792], ["Sc", 0.5075, 0.8432, 0.8909], ["O", 0.4956, 0.1938, 0.7111], ["Sc", 0.6224, 0.0679, 0.709], ["O", 0.3855, 0.3948, 0.4644], ["O", 0.6174, 0.7762, 0.6108], ["O", 0.7943, 0.0561, 0.9456], ["O", 0.2302, 0.4805, 0.8579], ["Sc", 0.5073, 0.5306, 0.9557], ["O", 0.4801, 0.4709, 0.8987], ["O", 0.6798, 0.8969, 0.9008], ["O", 0.4149, 0.3241, 0.8036], ["O", 0.3386, 0.8327, 0.9705], ["O", 0.412, 0.7691, 0.5627], ["Sc", 0.1358, 0.9406, 0.5353], ["O", 0.3227, 0.0546, 0.642], ["O", 0.487, 0.9898, 0.9223], ["Sc", 0.0098, 0.766, 0.6029], ["O", 0.0691, 0.6461, 0.5645], ["Sc", 0.7337, 0.7834, 0.5633], ["O", 0.5054, 0.9862, 0.5819], ["Sc", 0.0441, 0.2469, 0.6131], ["Sc", 0.9363, 0.148, 0.6929], ["Sc", 0.5094, 0.3294, 0.8562], ["O", 0.9875, 0.8647, 0.5534], ["Sc", 0.4148, 0.2042, 0.656], ["O", 0.3479, 0.6285, 0.5029], ["Sc", 0.9538, 0.0029, 0.9399], ["O", 0.9714, 0.8305, 0.7337], ["Sc", 0.043, 0.4754, 0.5623], ["O", 0.2169, 0.2447, 0.6035], ["O", 0.5073, 0.9439, 0.6923], ["Sc", 0.909, 0.7585, 0.6817], ["O", 0.7488, 0.7982, 0.7046], ["O", 0.3809, 0.4696, 0.7307], ["O", 0.3216, 0.1063, 0.7801], ["O", 0.1695, 0.6774, 0.7861]]}, "definitions": "The barrier for holes is the channel's valence edge less the insulator's, and that for electrons is the insulator's conduction edge less the channel's. By our own rule, the glass's valence edge passes over one filled level for every 20 anions, which in oxides usually puts it 0.2 to 0.7 eV under the highest, and with nitrogen can put it further. Its conduction edge passes over up to as many empty levels that are spread over fewer than ten atoms.", "run_times": ["r²SCAN and HSE06 on the channel's crystal in our DFT code (8 atoms): 279 s on 16 vCPUs (AMD EPYC).", "melt, quench and vibrations of the glass with PET-MAD, 6 runs (105 atoms): 959 to 2,937 s each on 4 vCPUs (AMD EPYC, Intel Xeon).", "r²SCAN relaxation of the glass in our DFT code, 6 runs (105 atoms): 75 to 466 s each on 16 vCPUs (AMD EPYC, Intel Xeon).", "levels of the glass in our DFT code, once with HSE06 and twice with dielectric-dependent PBE0, 6 runs (105 atoms): 253 to 497 s each on 16 vCPUs (AMD EPYC).", "melt and quench of the insulator on the channel with PET-MAD, 10 runs (245 atoms): 587 to 1,402 s each on 16 vCPUs (AMD EPYC, Intel Xeon).", "r²SCAN relaxation of the stack in our DFT code, 10 runs (245 atoms): 255 to 1,276 s each on 16 vCPUs (AMD EPYC, Intel Xeon)."]}